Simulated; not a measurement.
{"formula": "BaCu2", "space_group": "I4_1/amd", "property": "relaxed structure and formation energy", "method": {"name": "r²SCAN", "program": "dft", "known_error": "On alloys and other crystals with few anions or none in our tests, it missed measured formation enthalpies by 0.05 eV per atom and volumes by 1.5% on average. Its competing phases and elements may have used any of our builds. Put on one zero, their energies agreed within 0.13 meV per atom in nine of ten, but about one magnetic run in fifty ended in another state."}, "notes": ["A learned potential took the relaxation's first steps, and DFT finished it. No distortion of lower symmetry was looked for, except any that an order of spins or orbitals brings, so the crystal may be unstable against one.", "The hull is built from a list of measured and predicted phases of these elements, in the same method. Most of those were relaxed by a learned potential and then loosely by DFT, which in a few left the potential's cell as it was.", "In our tests the cohesive energies of 22 transition metals missed by 0.4 eV per atom on average, and a compound carries its elements' errors in proportion.", "The states at the Fermi level are averaged over about 0.1 eV.", "The formation energy is relative to bcc Ba and fcc Cu."], "structure": {"origin_choice": 2, "cell": {"a": 4.427, "c": 14.946}, "sites": [["Ba", "4a", 0, 0.75, 0.125], ["Cu", "8e", 0, 0.25, 0.2918]], "relaxed_in": "r²SCAN", "before_relaxation": {"source": "a calculated one from the Alexandria database", "space_group": "I4_1/amd", "origin_choice": 2, "cell": {"a": 4.464, "c": 15.175}, "sites": [["Ba", "4a", 0, 0.75, 0.125], ["Cu", "8e", 0, 0.25, 0.2916]]}}, "values": {"formation_energy_eV_per_atom": 0.012, "energy_above_hull_meV_per_atom": 44, "cohesive_energy_eV_per_atom": 3.26, "band_gap_eV": 0.0, "states_at_fermi_level_per_eV_per_atom": 0.46, "unenhanced_sommerfeld_coefficient_mJ_per_K2_per_mol_of_atoms": 1.08, "density_g_per_cm3": 6.0, "volume_Å3_per_atom": 24.41, "magnetic_order": "none", "dimensions_of_bonding": 3, "is_polar": false, "nearest_neighbours_Å": {"Cu–Cu": 2.49, "Ba–Cu": 3.33}, "neighbours": {"Ba": "12 Cu (4 at 3.33 and 8 at 3.37 Å)", "Cu": "3 Cu (1 at 2.49 and 2 at 2.54 Å) and 6 Ba (2 at 3.33 and 4 at 3.37 Å)"}, "lowest_mixture_of_other_formulas": [{"formula": "BaCu3", "space_group": "R-3m", "share_of_atoms": 0.667, "formation_energy_eV_per_atom": -0.028, "structure_is_from": "Alexandria"}, {"formula": "BaCu", "space_group": "P6_3/mmc", "share_of_atoms": 0.333, "formation_energy_eV_per_atom": -0.039, "structure_is_from": "the Materials Project"}], "energy_above_that_mixture_meV_per_atom": 44}, "notes_on_the_results": {"notes": ["Another structure of this formula, one built by analogy with a form of BaAg₂, in space group P6/mmm, lies 2 meV per atom below the crystal, which counts as a tie, and has nearly the same volume.", "No lower state came from starting with parallel or opposed spins."]}, "run_times": {"relaxation_and_ground_state": ["The learned potential PET-MAD, first guess at the structure, which DFT may not use (6 atoms): 12 s on 4 vCPUs (AMD EPYC).", "r²SCAN single point, 10 runs: from 12 s (6 atoms, 64 k-points, spin-polarised) to 82 s (12 atoms, 128 k-points, spin-polarised, light settings) on 4 vCPUs (Intel Xeon), summing to 4.2 min.", "r²SCAN single point, 3 runs (12 atoms, spin-polarised, light settings): from 8 s (144 k-points) to 21 s (128 k-points) on 16 vCPUs, summing to 41 s.", "r²SCAN relaxation (6 atoms, 288 k-points, 4 steps): 14 s on 4 vCPUs (Intel Xeon).", "r²SCAN single point with band energies (6 atoms, 400 k-points, bands at 172 k-points): 34 s on 4 vCPUs (Intel Xeon).", "Together these used 32 vCPU-minutes."]}}